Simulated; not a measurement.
{"formula": "Rh", "space_group": "Fm-3m", "property": "the elastic constants, and the bulk, shear and Young's moduli", "method": {"name": "small strains, starting from the crystal as relaxed in r²SCAN+D3", "program": "our DFT code", "run_in": "r²SCAN+D3", "as_run": ["Our DFT code strained the relaxed crystal, in r²SCAN+D3."], "in_general": "The cell is strained slightly along each independent direction, its atoms are relaxed, and the elastic constants are read from the stresses, in the ground state's own method and magnetic order. The moduli are Hill's means for a dense polycrystal at 0 K. They say how a perfect crystal gives at first, and nothing of when it yields or breaks. Our DFT code, VASP or ABINIT gives the forces and stresses, and our own scripts fit the constants to them. Outside our DFT code they also relax the atoms, and they correct VASP's stress for its cutoff."}, "notes": ["Our DFT code strained the relaxed crystal, in r²SCAN+D3."], "values": {"bulk_modulus_in_GPa": 295, "shear_modulus_in_GPa": 170, "Young's_modulus_in_GPa": 427}, "structure": {"cell": {"a": 3.784}, "sites": [["Rh", "4a", 0, 0, 0]], "relaxed_in": "r²SCAN+D3", "starting_structure": "a measured one from the Crystallography Open Database"}, "notes_on_the_results": {"notes": ["Elastic constants in GPa (atoms relaxed under strains of about 2%): C₁₁ = 465, C₁₂ = 211, C₄₄ = 206.", "A polycrystal, by Hill's mean: bulk modulus 295 GPa, shear modulus 170 GPa, Young's modulus 427 GPa, Poisson's ratio 0.26."]}, "run_times": {"this_calculation": ["Our DFT code, r²SCAN+D3 relaxation in a fixed cell for the elastic constants, 2 runs (1 atom, 30×30×30 k-mesh, 1 step): 11 to 19 s each on 16 vCPUs."]}}